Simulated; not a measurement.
{"formula": "C22H16O2", "space_group": "Pc", "property": "refractive index and optical absorption", "method": {"name": "r²SCAN+rVV10 by independent particles, moved to HSE06's gap, without excitons, local fields, phonons or spin–orbit coupling", "program": "dft", "known_error": "In our tests on three crystals of molecules or rare-gas atoms the refractive index was 6 to 9% too high, partly because their relaxed cells are denser than the measured ones."}, "notes": ["Local fields, which are strong in a molecule or a molecular ion, would lower the index most along its bonds, and can halve the birefringence, though they hardly changed a carbonate's.", "The onsets rest on HSE06's gap, which is too narrow in such crystals, and leave out excitons, which lower a real edge and so take back much of that error, or reverse it. In our two tests, that gap lay 0.3 and 0.4 eV above the measured edge of absorption.", "The remaining notes are on the crystal's structure and ground state.", "In a crystal of molecules, the gap in r²SCAN+rVV10 was typically 35 to 45% narrower than by G₀W₀ in our tests."], "structure": {"cell": {"a": 15.93, "b": 7.058, "c": 6.86, "beta": 103.18}, "sites": [["C", "2a", 0, 0.0382, 0], ["C", "2a", -0.0004, 0.4041, 0.8448], ["C", "2a", 0.0762, 0.124, 0.9912], ["C", "2a", 0.0769, 0.3099, 0.9121], ["C", "2a", 0.1589, 0.3981, 0.8972], ["C", "2a", 0.169, 0.4089, 0.3985], ["C", "2a", 0.2289, 0.2815, 0.874], ["C", "2a", 0.2471, 0.3234, 0.3763], ["C", "2a", 0.3031, 0.3629, 0.8517], ["C", "2a", 0.3802, 0.2609, 0.8171], ["C", "2a", 0.4464, 0.2048, 0.1831], ["C", "2a", 0.4565, 0.2604, 0.9946], ["C", "2a", 0.5173, 0.1912, 0.3437], ["C", "2a", 0.5387, 0.304, 0.9694], ["C", "2a", 0.5993, 0.2326, 0.317], ["C", "2a", 0.6098, 0.2887, 0.1297], ["C", "2a", 0.7645, 0.1398, 0.8654], ["C", "2a", 0.7646, 0.3263, 0.7917], ["C", "2a", 0.8406, 0.0444, 0.9339], ["C", "2a", 0.8406, 0.4142, 0.784], ["C", "2a", 0.9201, 0.1313, 0.9304], ["C", "2a", 0.9202, 0.3192, 0.8524], ["H", "2a", -0.0001, 0.1035, 0.5614], ["H", "2a", -0.0014, 0.4555, 0.2795], ["H", "2a", 0.1189, 0.3124, 0.4186], ["H", "2a", 0.1368, 0.0512, 0.0477], ["H", "2a", 0.2242, 0.1288, 0.8678], ["H", "2a", 0.3603, 0.1153, 0.777], ["H", "2a", 0.3825, 0.1731, 0.2045], ["H", "2a", 0.3993, 0.3248, 0.6886], ["H", "2a", 0.5085, 0.1465, 0.4891], ["H", "2a", 0.5469, 0.3494, 0.8236], ["H", "2a", 0.6549, 0.2221, 0.4418], ["H", "2a", 0.6737, 0.3191, 0.1077], ["H", "2a", 0.7036, 0.0724, 0.8678], ["H", "2a", 0.7038, 0.4001, 0.7416], ["H", "2a", 0.8407, 0.0989, 0.4916], ["H", "2a", 0.841, 0.4426, 0.226], ["O", "2a", 0.2638, 0.1551, 0.3742], ["O", "2a", 0.3128, 0.4472, 0.3553]], "relaxed_in": "r²SCAN+rVV10", "starting_structure": "a measured one from the Crystallography Open Database"}, "values": {"refractive_index_at_long_wavelengths": 1.89, "electronic_permittivity": 3.59, "refractive_index_at_589_nm": 1.99, "refractive_index_at_589_nm_by_polarisation": {"nearly perpendicular to the ab plane": 1.72, "along b": 1.96, "at 6° from a": 2.26}, "birefringence_at_long_wavelengths": 0.43, "birefringence_at_589_nm": 0.534, "abbe_number": 10, "onset_of_direct_absorption_at_1_per_μm_eV": 3.11, "onset_above_band_gap_eV": 0.14, "onset_of_direct_absorption_at_10_per_μm_eV": 3.36, "direct_absorption_at_589_nm_per_μm": 0, "efficiency_of_an_ideal_solar_cell_0.5_μm_thick_by_direct_absorption_percent": 3.3}, "ground_state": {"method": "r²SCAN+rVV10", "program": "dft", "energy_above_hull_meV_per_atom": 179, "magnetic_order": "none"}, "notes_on_the_results": {"notes": ["Every transition is moved up by 0.62 eV, which makes the least direct gap 3.07 eV, as in HSE06. The band gap in HSE06 is 2.97 eV, and without phonons nothing is absorbed between the two.", "The transition across r²SCAN+rVV10's least direct gap, at Γ, is weak: its Kane energy 2|p|²/m is 0.07 eV, as a mean over polarisations. The first transition at that point whose mean Kane energy is 1 eV or more lies 1.03 eV higher.", "Some polarisation reaches 1 per μm at 3.07 eV, and at 3.32 eV all of them do, a spread of 0.25 eV. The first polarisation lies along b and the last at 5° from c, 90° apart.", "Up to 10 eV, the mean ε₂, smoothed by 0.1 eV, has 5 peaks, of which the lowest in energy and the most prominent are 2.2 at 3.7 eV, 5.8 at 4.3 eV, 3.3 at 5.0 eV and 4.9 at 5.9 eV.", "Sunlight (AM1.5G) offers 2.0 mA/cm² above the band gap of 2.97 eV, of which a film 500 nm thick on a mirror, with no reflection at its front, absorbs 1.3 by direct transitions. With only the radiative loss of a perfect absorber with that gap, a film's efficiency would be 3.3%."]}, "run_times": {"this_property": ["HSE06 single point with band energies (80 atoms, 18 k-points, bands at 6 k-points): 80 s on 32 vCPUs (Intel Xeon).", "r²SCAN+rVV10 single point with independent-particle optics (80 atoms, 24 k-points, 302 bands, k·p interpolation between the k-points): 2.1 min on 16 vCPUs (Intel Xeon).", "r²SCAN+rVV10 single point with independent-particle optics (80 atoms, 24 k-points, 1 k-point for the optics, 102 empty bands): 78 s on 16 vCPUs (Intel Xeon).", "Together these used 97 vCPU-minutes."]}}